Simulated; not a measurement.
{"formula": "CaCuSeF", "space_group": "P4/nmm", "property": "pair of antisites", "of": {"defect": "Ca and Cu on each other's sites", "ends_as": "another defect, in which an exchanged atom lies far from the site that it was given", "charge": 0}, "method": {"name": "r²SCAN supercell, relaxed in a fixed cell", "program": "dft", "known_error": "It wasn't checked against measurement; in our tests larger cells changed it by up to 0.52 eV, and may change it by more where the two atoms aren't neighbours or leave their sites."}, "notes": ["Two nearby atoms of unlike elements, from among Ca and Cu, were exchanged in a supercell of 64 atoms that repeats every 11.0 Å, and all atoms were relaxed in the fixed cell.", "Only the neutral defect was calculated, though in a crystal with a gap a charged one may cost less.", "The remaining notes are on the crystal's structure and ground state.", "r²SCAN puts Cu's and Ag's filled d levels too high, so such a compound's gap is typically 0.6 to 1.1 eV too narrow, and can close."], "structure": {"origin_choice": 2, "cell": {"a": 3.885, "c": 8.652}, "sites": [["Ca", "2c", 0.25, 0.25, 0.3488], ["Cu", "2a", 0.75, 0.25, 0], ["Se", "2c", 0.25, 0.25, 0.8177], ["F", "2b", 0.75, 0.25, 0.5]], "relaxed_in": "r²SCAN", "starting_structure": "a calculated one, made by putting other elements into a structure from the Materials Project or the Crystallography Open Database and relaxing it with the learned potential PET-OMat"}, "values": {"energy_to_exchange_two_nearby_atoms_eV": 3.78}, "ground_state": {"method": "r²SCAN", "program": "dft", "energy_above_hull_meV_per_atom": 11, "magnetic_order": "none"}, "notes_on_the_results": {"notes": ["The pair is Ca–Cu (3.59 Å), whose exchange takes 3.78 eV.", "The exchanged Cu ends 1.3 Å from the site that it was given, so the energy is that of what the swap turns into, and not of a plain pair of antisites. The distances that shorten by 0.4 Å or more, to under 3.6 Å, are 1 Cu–Cu from 3.59 to 2.43 Å, 2 Cu–Se from 3.10 to 2.40 Å, 1 Ca–Cu from 3.59 to 3.16 Å, 2 Cu–Cu from 3.59 to 2.80 Å and 1 Ca–Cu from 3.88 to 3.41 Å. One Cu atom moves by 1.3 Å.", "The crystal's gap in r²SCAN is 1.82 eV, and the swap leaves no level deep in it, and no free electrons or holes. Its empty levels lie down to about 0.2 eV under the conduction band.", "A learned potential (PET-OMat) gave DFT its first guess, and found no other low minimum by pushing the atoms around this pair, leaving aside any in which it goes back."]}, "run_times": {"this_property": ["The learned potential PET-OMat, relaxations of a supercell with an antisite pair (64 atoms, 1 defect position): 47 s on 16 vCPUs (AMD EPYC).", "r²SCAN relaxation in a fixed cell, 2 runs (64 atoms, 2×2×2 k-mesh): 31 s (4 steps) and 37 s (6 steps) on 16 vCPUs (AMD EPYC).", "r²SCAN single point, 3 runs (64 atoms): from 32 s (16 k-points) to 44 s (2×2×2 k-mesh, spin-polarised) on 16 vCPUs (AMD EPYC), summing to 1.9 min.", "r²SCAN single point, 2 runs (8 atoms): 7 s (128 k-points) and 7 s (64 k-points) on 4 vCPUs (AMD EPYC).", "Together these used 63 vCPU-minutes.", "Its runs, timed or not, include those on the perfect crystal."]}}